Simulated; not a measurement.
{"formula": "Ba3CaTc2O9", "space_group": "P-3m1", "property": "magnetic ground state among collinear orders", "method": {"name": "r²SCAN", "program": "dft", "known_error": "On insulators without a U in our tests, it told rightly whether a magnet has a net moment or is an antiferromagnet in 124 of 135, missed measured ordered moments by 0.4 μB on average, and gave an order to 9 of 22 that really have none. Its competing phases and elements may have used any of our builds. Put on one zero, their energies agreed within 0.13 meV per atom in nine of ten, but about one magnetic run in fifty ended in another state."}, "notes": ["The moments are spins alone, and a site's is that within a sphere whose radius is about 0.4 of its atom's shortest bond. That holds only a third to three quarters of a 4d or 5d ion's spin.", "A label such as O1 counts that element's sites, in the structure's order."], "caution": "Some of these results are doubtful; see the notes after them.", "structure": {"cell": {"a": 5.822, "c": 7.176}, "sites": [["Ba", "1a", 0, 0, 0], ["Ba", "2d", "1/3", "2/3", 0.3337], ["Ca", "1b", 0, 0, 0.5], ["Tc", "2d", "1/3", "2/3", 0.8399], ["O", "3e", 0.5, 0, 0], ["O", "6i", 0.1791, 0.8209, 0.688]], "relaxed_in": "r²SCAN", "starting_structure": "a calculated one from the Alexandria database"}, "values": {"magnetic_order": "antiferromagnetic", "kind_of_order_is_decided_in_this_method": false, "net_moment_μB_per_formula_unit": 0.0, "site_moments_μB": {"Tc": [0.91, -0.91], "O1": [0.09, -0.09, 0.0], "O2": [0.09, -0.09, 0.03, -0.03]}, "list_of_orders": [{"order": "the ground state's order (spins opposed in 2/3 of the Tc–Tc pairs at 4.10 Å and 1/3 at 5.90 Å)", "energy_meV_per_magnetic_atom": -49}, {"order": "spins opposed in 2/3 of the Tc–Tc pairs at 4.10 Å and 2/3 at 5.90 Å", "energy_meV_per_magnetic_atom": -45}, {"order": "spins opposed in 1/3 of the Tc–Tc pairs at 4.10 Å and 1/3 at 5.90 Å", "energy_meV_per_magnetic_atom": -32}, {"order": "spins opposed in 1/3 of the Tc–Tc pairs at 4.10 Å and 2/3 at 5.90 Å", "energy_meV_per_magnetic_atom": -29}, {"order": "spins opposed in all of the Tc–Tc pairs at 4.10 Å and none at 5.90 Å", "energy_meV_per_magnetic_atom": -23}, {"order": "parallel spins", "energy_meV_per_magnetic_atom": 0}]}, "ground_state": {"method": "r²SCAN", "program": "dft", "energy_above_hull_meV_per_atom": 0}, "notes_on_the_results": {"notes": ["By their coarse meshes of k-points, the list's energies can be several meV off.", "Spins are opposed in 2/3 of the Tc–Tc pairs at 4.07 Å and in 2/3 at 5.82 Å. The spins form (101) layers 1.4 to 2.7 Å apart, two up and two down. The pairs that O bridges at over 140° are Tc–O–Tc at 4.07 Å (180°), 2/3 opposed.", "This is the lowest state found from 13 collinear starts. The list's distances and energies, per Tc, are from rougher runs with fewer k-points, on the structure relaxed from parallel spins. With the two compared states relaxed and with the full k-points, this state lies 83 meV per Tc below parallel spins. The list leaves out further states, from −18.2 up.", "This order drops a symmetry axis through the Tc ions, whose partly filled d level can then take a filling of its orbitals that parallel spins may have missed. So its difference from parallel spins may not be a coupling of the spins, and the order is in doubt.", "In its magnetic order, a distortion strains the crystal by up to 1.5% and shifts atoms by up to 0.02 Å, which is averaged out in the structure that is given. Before that averaging, Tc has 6 O at 1.87 to 2.06 Å.", "Without a U, the gap in r²SCAN of a compound with moments on an open d shell can be several times too narrow."]}}